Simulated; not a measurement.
{"formula": "Sc5Hf3", "space_group": "Pmm2", "property": "magnetic ground state among collinear orders", "method": {"name": "r²SCAN", "program": "dft", "known_error": "On metals with no moment on V to Ni or in an f shell in our tests, it told rightly whether a magnet has a net moment or is an antiferromagnet in 4 of 7, gave moments to 7 of 18 that have no magnetic order, and made weak magnets' moments several times too large. Its competing phases and elements may have used any of our builds. Put on one zero, their energies agreed within 0.13 meV per atom in nine of ten, but about one magnetic run in fifty ended in another state."}, "notes": ["The moments are spins alone, and a site's is that within a sphere whose radius is about 0.4 of its atom's shortest bond.", "A label such as Sc1 counts that element's sites, in the structure's order.", "The values with spin–orbit coupling rest on a further run, with no atom moved and the spins started along c. All the others leave it out.", "The polarisation is averaged over about 0.1 eV.", "r²SCAN can give a metal moments that are too large, or that the real one lacks, and can choose the wrong order."], "caution": "Some of these results are doubtful; see the notes after them.", "structure": {"cell": {"a": 3.235, "b": 5.15, "c": 11.373}, "sites": [["Sc", "1a", 0, 0, 0], ["Sc", "1a", 0, 0, 0.4827], ["Sc", "1b", 0, 0.5, 0.6481], ["Sc", "1c", 0.5, 0, 0.7407], ["Sc", "1d", 0.5, 0.5, 0.9079], ["Hf", "1b", 0, 0.5, 0.1609], ["Hf", "1c", 0.5, 0, 0.2375], ["Hf", "1d", 0.5, 0.5, 0.3983]], "relaxed_in": "r²SCAN", "starting_structure": "a calculated one from the Alexandria database"}, "values": {"magnetic_order": "ferrimagnetic", "kind_of_order_is_decided_in_this_method": true, "net_moment_μB_per_formula_unit": 0.05, "magnetisation_T": 0.003, "site_moments_μB": {"Sc1": [0.21, -0.21], "Sc2": [0.09, -0.09], "Sc4": [0.48, -0.48]}, "spin_polarisation_at_fermi_level_percent": 0, "with_spin_orbit": {"sizes_of_spin_moments_μB": {"Sc": {"from": 0.06, "to": 0.5}}, "net_spin_moment_μB_per_formula_unit": 0.28}, "without_it_on_the_same_k_points": {"sizes_of_spin_moments_μB": {"Sc": {"from": 0.06, "to": 0.5}}, "net_spin_moment_μB_per_formula_unit": 0.29}, "list_of_orders": [{"order": "the ground state's order (spins opposed in none of the Sc4–Sc4 pairs at 3.23 Å and all of the Sc1–Sc1 pairs at 5.17 Å)", "energy_meV_per_magnetic_atom": -14.8}, {"order": "spins opposed in none of the Sc4–Sc4 pairs at 3.23 Å, none of the Sc1–Sc1 pairs at 5.17 Å and all of the Sc1–Sc3 pairs at 7.80 Å (0.3 μB on Sc)", "energy_meV_per_magnetic_atom": -2.0}, {"order": "parallel spins (0.3 μB on Sc)", "energy_meV_per_magnetic_atom": 0}]}, "ground_state": {"method": "r²SCAN", "program": "dft", "energy_above_hull_meV_per_atom": 19}, "notes_on_the_results": {"notes": ["By their coarse meshes of k-points, the list's energies can be several meV off.", "Spins are parallel out to 3.23 Å, and opposed in all of the Sc4–Sc4 pairs at 5.15 Å and in all at 6.08 Å. That leaves out the Sc atoms with smaller moments.", "This is the lowest state found from 30 collinear starts. The list's distances and energies, per magnetic atom, are from rougher runs with fewer k-points, on the structure relaxed from parallel spins. With the two compared states relaxed and with the full k-points, this state lies 11.9 meV per magnetic atom below parallel spins. The list leaves out further states, from +45 up. The atoms that count as magnetic here are 1/5 of the Sc.", "Its states at the Fermi level have no value with spin–orbit coupling, since the ground state and the further runs with it and without it don't all have the same net moment, which may or may not be the coupling's doing."]}}